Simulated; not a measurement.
{"formula": "In2MoO6", "space_group": "P4_2/mnm", "property": "point defect", "of": {"defect": "Nb on Mo's site"}, "method": {"name": "r²SCAN supercell at one k-point, searched from several starting structures in PBEsol, relaxed in VASP, given its energies by single points in our DFT code, corrected for its size, and set against HSE06's band edges", "program": "VASP 6.6.1 for the supercells' structures, with our DFT code for their energies, our DFT code for the band edges and the permittivity, and pydefect 0.10.1 for the correction", "known_error": "Twenty-four acceptors' levels were 0.26 eV from measured ones on average, and mostly too deep, and localised holes were up to 0.8 eV too deep; formation energies were 0.5 eV off for Schottky and Frenkel pairs, nearly all in halides, and a like calculation of neutral oxygen vacancies was 0.8 eV off. All those tests but the oxygen vacancies' had VASP's energies for the supercells, and not our DFT code's. The cells weren't relaxed again in our DFT code, which would usually change the energies only slightly. A capture's relaxation and emission peak are more sensitive to that."}, "notes": ["Charges from +1 to −1 were calculated, in a supercell of 72 atoms whose images lie 9.6 Å apart. There, at one mean-value k-point, away from Γ, VASP relaxed nine defect structures with PBEsol, and then, with r²SCAN, the best at each charge that the defect held. A relaxation stops, often at its first step in the second functional, once it is predicted to gain under 4 meV more in the first or 8 meV in the second, and that gain is counted. One that runs out of steps may have up to 50 meV left. The size correction (after Kumagai and Oba) uses a static permittivity of 38 to 40 by axis.", "Where Nb has a partly filled d or f shell, its levels are less sure, since r²SCAN misplaces such a shell.", "The remaining notes are on the crystal's structure and ground state.", "The gap in r²SCAN is typically 20 to 30% too narrow, by our tests."], "caution": "Some of these results are doubtful; see the notes after them.", "structure": {"cell": {"a": 4.815, "c": 9.549}, "sites": [["In", "4e", 0, 0, 0.3354], ["Mo", "2a", 0, 0, 0], ["O", "4f", 0.2827, 0.2827, 0], ["O", "8j", 0.3118, 0.3118, 0.3505]], "relaxed_in": "r²SCAN", "starting_structure": "a calculated one from the Alexandria database"}, "values": {"host_band_gap_eV": 2.32, "stable_charges": null, "transition_levels": [{"charges": "+1/0", "above_valence_band_eV": null, "below_conduction_band_eV": null}, {"charges": "0/-1", "above_valence_band_eV": null, "below_conduction_band_eV": null}], "formation_energy_with_fermi_level_at_valence_band_top_eV": {"+1": null, "0": 1.39, "-1": 2.19}, "formation_energy_with_fermi_level_in_mid_gap_eV": 1.03, "growth_for_these_energies": {"favours_the_defect": "most", "chemical_potentials_from_elements_at_0_K_eV": {"Nb": -7.68, "Mo": -5.2}, "in_equilibrium_with": ["the phases into which the crystal would decompose, in its place", "O₂ gas at 1000 K and 1 bar", "solid In₂O₃ from the Materials Project", "solid In₂Mo₃O₁₂ from the Materials Project", "solid InNbO₄ from the Materials Project"]}, "unpaired_electrons": {"+1": null, "0": 1, "-1": 0}, "capture_of_a_carrier": {"charge_before": 0, "captures": "electron", "zero_phonon_line_eV": 1.52, "relaxation_energy_eV": 0.93, "mean_phonon_energy_meV": 47, "huang_rhys_factor": 20.0, "classical_barrier_to_nonradiative_capture_eV": 0.09, "emission_peak_if_radiative_eV": 0.58, "emission_width_at_300_K_eV": 0.58}}, "ground_state": {"method": "r²SCAN", "program": "our DFT code", "energy_above_hull_meV_per_atom": 79, "magnetic_order": "none"}, "notes_on_the_results": {"notes": ["Aligned by the mean electrostatic potential, HSE06's valence-band top lies 0.74 eV below r²SCAN's, and its conduction-band bottom 0.24 eV above r²SCAN's, whose gap is 1.33 eV with the supercell's settings. Unless it is said below, a deep level stays put while those edges move, so its depth changes by that edge's shift.", "The formation energies and levels are from single points in our DFT code with r²SCAN, at the same k-point, on the structures that VASP relaxed: the perfect cell's and the defect's at charges of +1, 0 and −1, and also as the trapped hole distorts it. The elements' energies are our DFT code's too, as the chemical potentials are. The structures, the spins, the orbitals that decide which states count and the relaxation that follows a capture are VASP's. So are r²SCAN's own gap and band edges above, and the energy by which the perfect crystal traps a carrier, which therefore compares only roughly with the energies here.", "The level (+1/0) isn't settled, since if the localised hole comes out too deep, it comes out too near the valence band. At the level (0/−1) the hole is localised on a single O (one with 2 In and 1 Nb neighbours). Its energy is taken from the orbital that it empties, in the distorted cell with that orbital filled, since r²SCAN would spread it out, and moves with the valence-band top from r²SCAN to HSE06.", "At a charge of −1, it has 6 O at 2.01 Å, where Mo had 6 O at 1.92 Å. At a charge of +1, it has 6 O at 1.89 to 2.22 Å, where Mo had 6 O at 1.92 Å, and lies 0.4 Å off the site, and one O atom has moved 0.9 Å off its site, and two O have formed a bond of 1.51 Å. At a charge of 0 the defect has the localised hole. 77% of its orbital is on one O. The O's bond to Nb, of 2.01 Å, lengthens by 0.20 Å, and its 2 bonds to In, of 2.10 Å, lengthen by 0.06 Å.", "These energies put the crystal 79 meV per atom above its competing phases of other formulas, so it is taken as level with them, which narrows the chemical potentials' range or fixes them.", "At a charge of 0 the defect can capture an electron from the conduction-band bottom, which frees 1.52 eV. The atoms then move, by 2.8 amu^½ Å in mass-weighted distance, and give 0.93 eV to phonons, so the emission peaks at 0.58 eV. Of that relaxation, 0.30 eV is the correction for the cell's size, mostly for the ions' polarisation beyond it. The motion and its forces are only those within the cell. By the forces that set off that motion, the phonons' mean energy is 47 meV, and so the Huang–Rhys factor is 20. That makes the band 0.49 eV wide at half its height in the cold, and 0.58 eV at 300 K. The two states' parabolas cross 0.09 eV up, which is the classical barrier to capture without light. Any error in HSE06's gap passes into these energies. Stiff modes rule the phonons' mean energy, so the Huang–Rhys factor is a lower bound. This isn't the light of a transition within Nb's own d or f shells, which wasn't calculated. In our tests in GaN, this method's emission peaks were 0.15 to 0.9 eV too low.", "By this method a hole also traps itself in the perfect crystal, by 0.56 eV, so no more than the rest of its depth binds it to the defect.", "O₂ is taken as no richer than at 1000 K and 1 bar, and all else is at 0 K. With the Fermi level less than 0.13 eV below the conduction-band bottom its energy is below zero, so it would form until it had pushed the Fermi level back. No growth is in equilibrium with so unstable a crystal. Its own atoms' chemical potentials are on average 0.08 eV higher than those that are used, and one element's may be many times that, which would shift the formation energies, but not the levels.", "The charge 0 is stable by only 0.14 eV, which is within this method's error, so it may not be stable at all. This Nb has no valence electron left to give once the defect's charge is −1, so at +1 the further holes are on the host's atoms. Only the nearest neighbours are listed, so longer bonds may be left out.", "With two or more holes, this defect may have a lower structure than the search found, since two O atoms can then bond, and not every pair was tried. So the values that this is likeliest to change aren't given, and the others are for the structures that were found."]}, "run_times": {"this_property": ["Our DFT code, r²SCAN single point (18 atoms, 75 k-points): 8 s on 4 vCPUs (Intel Xeon 6975P-C).", "Our DFT code, HSE06 single point (18 atoms, 64 k-points): 39 s on 16 vCPUs (AMD EPYC).", "Our DFT code, r²SCAN single point with band energies (18 atoms, 108 k-points, bands at 4 k-points): 12 s on 4 vCPUs (AMD EPYC).", "Our DFT code, r²SCAN DFPT Γ-point phonons, permittivity and Born charges with their ground state (18 atoms, 100 k-points, further k-points of its own for the field's response): 76 s on 16 vCPUs (AMD EPYC).", "pydefect, finite-size charge corrections, 13 runs: 2 s each on 4 vCPUs, summing to 26 s.", "Our DFT code, r²SCAN single point, 5 runs (72 atoms, 1 k-point): from 31 s to 1.8 min (spin-polarised) on 4 vCPUs (Intel Xeon), summing to 5.1 min.", "Our DFT code, r²SCAN single point with band energies (18 atoms, 108 k-points, bands at 14 k-points): 36 s on 4 vCPUs (Intel Xeon).", "Its runs, timed or not, include those on the perfect crystal, and any on an element, but not those behind its hull of competing phases."]}}